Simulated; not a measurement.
{"material": "amorphous Sc₂Sn₂O₇ on 4H-SiC", "family": "amorphous insulators on GaN and silicon carbide", "design": {"channel": "4H-SiC", "host": "Sc", "guest": "Sn", "share": 0.5, "nitrogen": 0}, "what": "one cell of amorphous Sc₂Sn₂O₇", "formula": "Sc20Sn20O70", "method": "Quenched from the melt with the learned potential PET-MAD, which also gave the vibrations, and relaxed with its cell in r²SCAN (our DFT code). The gap with vibrations is from one snapshot, so its difference from the gap at rest is noisy. A gap is at Γ. It passes over one filled level for every 20 anions, and up to as many empty ones that are spread over fewer than ten atoms. The optical permittivity is from r²SCAN in VASP.", "check_against_measurements": {"summary": "Barriers for holes were compared with 18 photoemission values from three groups, mostly of simple oxides on GaN. A change of insulator within one group's values was 0.63 eV off, against 1.03 eV for predicting no change, but among the metal oxides alone it was hardly better than predicting no change. Barriers for electrons failed the same check (1.6 eV off, no better than no change), and oxynitrides, the interface's own dipole and the other properties are unchecked.", "properties": {"barrier for holes": {"bar": "missed, with an error in a change of 0.63 eV, where 0.5 was allowed and predicting no change gives 1.03", "least_change_taken_as_resolved": "0.65 eV"}}, "failed": {"barrier for electrons": "an error in a change of 1.63 eV, against a bar of 0.50 and 1.60 for predicting no change"}}, "known_limit": "Against 12 measured cases on GaN and SiC, ten of this method's conduction edges were within about 0.8 eV, as often high as low. MgO's was about 3 eV too low, and that of an oxide of Al and Ti 1.5 eV too high. So a change in the barrier for electrons between insulators was no better than predicting none.", "caveats": ["By our own rule, a cell is partly crystallised if its cations' strongest Bragg peak is over half a perfect crystal's. Glassy ones have 0.15 to 0.4 of it, and some lie between.", "The hybrid's gaps of these glasses can miss those of real films by about 2 eV either way. Silica's is 9.9 eV against a measured 8.9 (Afanas'ev and Stesmans, 2000), and MgO's barriers on GaN are 2.3 eV for holes and 0.1 for electrons, against a measured 1.2 and 2.8 (Supardan and colleagues, 2019)."], "quench_ps": 13.8, "partly_crystallised": false, "density_g_cm3": 4.551, "optical_permittivity_zz": 3.583, "gap_ev": {"r2scan": 2.884, "hse06": 3.893, "dielectric_dependent_pbe0": 4.906, "dielectric_dependent_pbe0_with_vibrations": 4.797}, "cations": {"Sc": {"anions_around": 5.85, "median_bond_angstrom": 2.109}, "Sn": {"anions_around": 5.5, "median_bond_angstrom": 2.044}}, "largest_force_left_ev_angstrom": 0.048, "structure_from_learned_potential": {"lattice_angstrom": [[11.696, 0.0, 0.0], [0.0, 11.696, 0.0], [0.0, 0.0, 11.696]], "sites_fractional": [["Sc", 0.135, 0.7512, 0.0442], ["O", 0.4973, 0.1816, 0.0225], ["O", 0.3174, 0.9883, 0.8084], ["Sc", 0.4683, 0.2501, 0.6077], ["O", 0.8837, 0.4025, 0.3367], ["O", 0.6973, 0.3395, 0.9646], ["O", 0.2414, 0.831, 0.6483], ["Sn", 0.1734, 0.1841, 0.5944], ["O", 0.6893, 0.2891, 0.3828], ["O", 0.4588, 0.103, 0.6917], ["O", 0.1193, 0.7681, 0.2157], ["O", 0.4807, 0.3403, 0.7803], ["O", 0.6261, 0.6327, 0.6553], ["O", 0.9786, 0.7827, 0.5655], ["Sn", 0.0768, 0.5551, 0.8497], ["Sc", 0.2895, 0.3607, 0.7925], ["Sn", 0.9307, 0.0265, 0.0599], ["O", 0.9552, 0.8487, 0.0539], ["Sc", 0.6688, 0.1731, 0.0321], ["Sn", 0.0385, 0.6201, 0.5391], ["O", 0.2303, 0.6553, 0.8867], ["Sc", 0.3726, 0.9635, 0.6435], ["Sc", 0.8738, 0.8468, 0.6907], ["O", 0.0551, 0.9329, 0.3908], ["Sn", 0.1503, 0.9816, 0.8217], ["O", 0.2391, 0.6048, 0.1081], ["O", 0.3867, 0.6397, 0.2987], ["O", 0.6381, 0.1307, 0.8585], ["O", 0.913, 0.4811, 0.8385], ["Sn", 0.5562, 0.2136, 0.3186], ["Sn", 0.4551, 0.4962, 0.2527], ["O", 0.0348, 0.9516, 0.6923], ["O", 0.427, 0.7382, 0.0239], ["O", 0.2973, 0.217, 0.9145], ["Sc", 0.2166, 0.6364, 0.2925], ["Sc", 0.1644, 0.4449, 0.1177], ["O", 0.0502, 0.3565, 0.0079], ["Sn", 0.8468, 0.7251, 0.9973], ["O", 0.226, 0.0262, 0.5552], ["O", 0.7667, 0.0258, 0.0159], ["O", 0.8294, 0.4371, 0.1209], ["Sn", 0.5857, 0.7948, 0.6218], ["Sc", 0.655, 0.485, 0.0568], ["O", 0.669, 0.1628, 0.2065], ["O", 0.158, 0.2604, 0.4365], ["Sc", 0.9661, 0.8148, 0.2574], ["Sc", 0.9853, 0.3204, 0.4489], ["Sn", 0.0696, 0.0733, 0.2884], ["Sn", 0.5211, 0.5023, 0.7157], ["O", 0.6953, 0.8134, 0.9819], ["Sc", 0.9537, 0.3916, 0.6831], ["O", 0.9539, 0.1934, 0.3275], ["O", 0.7476, 0.811, 0.561], ["Sn", 0.2843, 0.6868, 0.7238], ["Sn", 0.1205, 0.8783, 0.5366], ["Sc", 0.3868, 0.3032, 0.0439], ["O", 0.2985, 0.2843, 0.6386], ["Sn", 0.2837, 0.2625, 0.3147], ["O", 0.8591, 0.212, 0.0791], ["O", 0.4872, 0.8938, 0.5386], ["O", 0.6439, 0.2441, 0.6191], ["O", 0.1335, 0.1471, 0.7642], ["O", 0.9261, 0.9815, 0.2279], ["O", 0.8236, 0.9981, 0.7612], ["O", 0.2821, 0.4364, 0.9567], ["O", 0.8568, 0.689, 0.1731], ["O", 0.4651, 0.4715, 0.0748], ["O", 0.9255, 0.6535, 0.3851], ["O", 0.0808, 0.0976, 0.1157], ["O", 0.0536, 0.4531, 0.5395], ["O", 0.2326, 0.2819, 0.1316], ["O", 0.0724, 0.5197, 0.2385], ["Sn", 0.9034, 0.5417, 0.2465], ["O", 0.7461, 0.5901, 0.9555], ["O", 0.3474, 0.5289, 0.7119], ["Sn", 0.8798, 0.3524, 0.9701], ["Sn", 0.5361, 0.773, 0.9013], ["O", 0.6207, 0.4831, 0.225], ["O", 0.2847, 0.4391, 0.2867], ["O", 0.443, 0.302, 0.2271], ["O", 0.1653, 0.7016, 0.4555], ["O", 0.0107, 0.0771, 0.9123], ["O", 0.2371, 0.1003, 0.2943], ["O", 0.6998, 0.5368, 0.4448], ["O", 0.8669, 0.2648, 0.8107], ["O", 0.1604, 0.8803, 0.9497], ["O", 0.8763, 0.7374, 0.821], ["O", 0.0059, 0.2207, 0.6065], ["Sc", 0.8198, 0.269, 0.2468], ["Sc", 0.4434, 0.0977, 0.867], ["O", 0.5255, 0.9471, 0.9094], ["O", 0.848, 0.3494, 0.5603], ["O", 0.5161, 0.5879, 0.8751], ["O", 0.114, 0.6381, 0.7003], ["Sc", 0.7908, 0.6545, 0.5012], ["O", 0.6918, 0.4458, 0.7323], ["Sc", 0.9488, 0.1217, 0.7501], ["Sc", 0.6751, 0.2785, 0.7809], ["Sn", 0.6957, 0.9653, 0.8737], ["Sc", 0.1394, 0.2058, 0.9944], ["O", 0.4276, 0.2076, 0.4292], ["O", 0.4377, 0.7711, 0.7433], ["O", 0.8817, 0.5804, 0.6304], ["O", 0.5178, 0.4222, 0.5585], ["Sc", 0.7794, 0.5897, 0.7775], ["O", 0.6587, 0.827, 0.7721], ["O", 0.017, 0.6308, 0.9898], ["Sn", 0.6878, 0.389, 0.5251], ["Sn", 0.3656, 0.5861, 0.986], ["O", 0.1202, 0.4076, 0.7763]]}, "structure_after_r2scan": {"lattice_angstrom": [[11.521, -0.086, 0.326], [-0.086, 11.941, 0.299], [0.326, 0.299, 11.668]], "sites_fractional": [["Sc", 0.1486, 0.7353, 0.0318], ["O", 0.4782, 0.1698, 0.0017], ["O", 0.3086, 0.9852, 0.8116], ["Sc", 0.4742, 0.2571, 0.6012], ["O", 0.9152, 0.3875, 0.3226], ["O", 0.6942, 0.3349, 0.97], ["O", 0.24, 0.8309, 0.6452], ["Sn", 0.1819, 0.1838, 0.5966], ["O", 0.712, 0.2733, 0.3846], ["O", 0.4543, 0.1064, 0.683], ["O", 0.1179, 0.7747, 0.1993], ["O", 0.4817, 0.3447, 0.7676], ["O", 0.6191, 0.6438, 0.6148], ["O", 0.983, 0.7814, 0.5838], ["Sn", 0.0781, 0.5362, 0.8707], ["Sc", 0.2917, 0.3589, 0.7931], ["Sn", 0.9227, 0.02, 0.0657], ["O", 0.9324, 0.8493, 0.0659], ["Sc", 0.6433, 0.1705, 0.027], ["Sn", 0.0403, 0.6264, 0.5522], ["O", 0.234, 0.6303, 0.8891], ["Sc", 0.3717, 0.9635, 0.6417], ["Sc", 0.8669, 0.8518, 0.6935], ["O", 0.0561, 0.922, 0.3892], ["Sn", 0.1378, 0.9776, 0.8187], ["O", 0.2436, 0.5905, 0.1113], ["O", 0.373, 0.6438, 0.3147], ["O", 0.6398, 0.1339, 0.8514], ["O", 0.9106, 0.4798, 0.8428], ["Sn", 0.5662, 0.2584, 0.303], ["Sn", 0.435, 0.5087, 0.2616], ["O", 0.0292, 0.9585, 0.6836], ["O", 0.4017, 0.7416, 0.0041], ["O", 0.2696, 0.2167, 0.9177], ["Sc", 0.2004, 0.6585, 0.296], ["Sc", 0.1549, 0.4467, 0.1483], ["O", 0.0538, 0.3966, 0.0064], ["Sn", 0.8431, 0.7218, 0.0036], ["O", 0.2308, 0.0294, 0.5541], ["O", 0.7584, 0.0381, 0.0196], ["O", 0.8215, 0.4169, 0.1313], ["Sn", 0.5881, 0.8088, 0.6133], ["Sc", 0.6647, 0.4676, 0.0771], ["O", 0.6799, 0.1977, 0.1895], ["O", 0.1722, 0.2651, 0.4419], ["Sc", 0.9573, 0.8109, 0.2529], ["Sc", 0.0013, 0.3202, 0.4512], ["Sn", 0.0689, 0.061, 0.286], ["Sn", 0.5257, 0.5103, 0.6991], ["O", 0.6885, 0.8125, 0.9779], ["Sc", 0.963, 0.3933, 0.6849], ["O", 0.9709, 0.1867, 0.3361], ["O", 0.7567, 0.8205, 0.5541], ["Sn", 0.2802, 0.6869, 0.7242], ["Sn", 0.1192, 0.8846, 0.5396], ["Sc", 0.3622, 0.2799, 0.0433], ["O", 0.3026, 0.2869, 0.6413], ["Sn", 0.2912, 0.2439, 0.3144], ["O", 0.9176, 0.2119, 0.0749], ["O", 0.4929, 0.9093, 0.5312], ["O", 0.6504, 0.2551, 0.6205], ["O", 0.1316, 0.1393, 0.7594], ["O", 0.9146, 0.9799, 0.2365], ["O", 0.8241, 0.0, 0.7648], ["O", 0.3229, 0.425, 0.9567], ["O", 0.8478, 0.6769, 0.1827], ["O", 0.4906, 0.5143, 0.0942], ["O", 0.9292, 0.6756, 0.3926], ["O", 0.0905, 0.0679, 0.1115], ["O", 0.0574, 0.4631, 0.536], ["O", 0.2016, 0.276, 0.1406], ["O", 0.0708, 0.5405, 0.2607], ["Sn", 0.8919, 0.5468, 0.2848], ["O", 0.7432, 0.5839, 0.9746], ["O", 0.3533, 0.5377, 0.6985], ["Sn", 0.8796, 0.3522, 0.9742], ["Sn", 0.5298, 0.7784, 0.8902], ["O", 0.5835, 0.4276, 0.2667], ["O", 0.2886, 0.4168, 0.276], ["O", 0.4318, 0.2529, 0.2014], ["O", 0.167, 0.7102, 0.4582], ["O", 0.0052, 0.063, 0.9122], ["O", 0.2357, 0.0896, 0.303], ["O", 0.7499, 0.5323, 0.4092], ["O", 0.8735, 0.2692, 0.8171], ["O", 0.1326, 0.8384, 0.9056], ["O", 0.8651, 0.7363, 0.825], ["O", 0.0128, 0.2316, 0.6126], ["Sc", 0.8421, 0.2604, 0.2447], ["Sc", 0.4337, 0.0913, 0.8571], ["O", 0.5201, 0.9479, 0.905], ["O", 0.8576, 0.3576, 0.5618], ["O", 0.5195, 0.6012, 0.8575], ["O", 0.113, 0.6262, 0.7113], ["Sc", 0.7855, 0.6612, 0.5113], ["O", 0.6878, 0.4597, 0.7395], ["Sc", 0.947, 0.1263, 0.7537], ["Sc", 0.6685, 0.2891, 0.7796], ["Sn", 0.6938, 0.9693, 0.8801], ["Sc", 0.1126, 0.2101, 0.0123], ["O", 0.4371, 0.2344, 0.425], ["O", 0.4333, 0.7817, 0.7361], ["O", 0.8751, 0.584, 0.6335], ["O", 0.5394, 0.4328, 0.543], ["Sc", 0.7829, 0.5862, 0.7944], ["O", 0.6574, 0.8362, 0.763], ["O", 0.011, 0.6356, 0.9922], ["Sn", 0.7049, 0.3862, 0.5054], ["Sn", 0.3781, 0.5794, 0.983], ["O", 0.123, 0.4023, 0.7806]]}, "run_times": ["r²SCAN and HSE06 on the channel's crystal in our DFT code (8 atoms): 8 s on 16 vCPUs (Intel Xeon).", "melt, quench and vibrations of the glass with PET-MAD, 6 runs (110 atoms): 2,367 to 4,949 s each on 4 vCPUs (AMD EPYC).", "r²SCAN relaxation of the glass in our DFT code, 6 runs (110 atoms): 185 to 1,303 s each on 16 vCPUs (AMD EPYC, Intel Xeon).", "levels of the glass in our DFT code, once with HSE06 and twice with dielectric-dependent PBE0, 6 runs (110 atoms): 324 to 819 s each on 16 vCPUs (AMD EPYC, Intel Xeon).", "melt and quench of the insulator on the channel with PET-MAD, 10 runs (279 atoms): 785 to 2,337 s each on 16 vCPUs (AMD EPYC, Intel Xeon).", "r²SCAN relaxation of the stack in our DFT code, 10 runs (375 atoms): 186 to 452 s each on 16 vCPUs (AMD EPYC, Intel Xeon)."]}